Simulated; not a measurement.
{"formula": "CsSnSe3", "space_group": "P-1", "property": "point defect", "of": {"defect": "S on Se's site", "site": ["Se", "2i", 0.228, 0.6986, 0.2115]}, "method": {"name": "HSE06 supercell at one k-point, with the atoms held where r²SCAN+rVV10 left them after a search in PBEsol, and corrected for its size", "program": "VASP 6.6.1, with our DFT code for the band gap and the permittivities, and pydefect 0.10.1 for the correction"}, "notes": ["Charges from +2 to −2 were calculated, in a supercell of 50 atoms whose images lie 12.0 Å apart. There, at one mean-value k-point, away from Γ, VASP relaxed 19 defect structures with PBEsol, and then, with r²SCAN+rVV10, the best at each charge that the defect held. A relaxation stops, often at its first step in the second functional, once it is predicted to gain under 4 meV more in the first or 8 meV in the second, and that gain is counted. One that runs out of steps may have up to 50 meV left. The size correction (after Kumagai and Oba) uses a static permittivity of 6.0 to 12.9 by axis. Of three sites it is on the one that is lowest at a charge of 0, by 0.03 and 0.09 eV in PBEsol. Its other charges were started only there, and on another site its levels may differ.", "VASP then ran HSE06 on four of the defect's structures and on the perfect cell, with the atoms held. Those are the states that were stable in r²SCAN or might become so, and the hybrid hasn't tested any other charge. The valence-band top is the perfect cell's highest level, moved by r²SCAN's step from its k-point to the true top, and the gap of 1.9 eV is HSE06's by our DFT code. These values leave out spin–orbit coupling, which hardly changes the ground state's gap.", "An electron that might trap itself beside it wasn't sought. Only the nearest neighbours are listed, so longer bonds may be left out.", "The remaining notes are on the crystal's structure and ground state.", "The gap in r²SCAN+rVV10 is typically 20 to 30% too narrow, by our tests."], "caution": "Some of these results are doubtful; see the notes after them.", "structure": {"cell": {"a": 7.13, "b": 7.112, "c": 8.08, "alpha": 93.55, "beta": 115.83, "gamma": 109.27}, "sites": [["Cs", "2i", 0.231, 0.1892, 0.3693], ["Sn", "2i", 0.2236, 0.5143, 0.9271], ["Se", "2i", 0.1851, 0.6228, 0.6148], ["Se", "2i", 0.228, 0.6986, 0.2115], ["Se", "2i", 0.3358, 0.2091, 0.9476]], "relaxed_in": "r²SCAN+rVV10", "starting_structure": "a calculated one from the Materials Project"}, "values": {"host_band_gap_eV": 1.89}, "ground_state": {"method": "r²SCAN+rVV10", "program": "our DFT code", "energy_above_hull_meV_per_atom": 0, "magnetic_order": "none"}, "notes_on_the_results": {"notes": ["The study in r²SCAN has these doubts. A hole traps itself beside it by 0.19 eV, and in the perfect crystal by 0.16 eV, so the defect hardly binds it, and the energy and levels at a charge of +1 aren't counted. The hybrid ran only on its structures, so a level beside a charge of +1 isn't settled here either.", "As the Fermi level rises through the gap, the defect's charge seems to go from +2 to 0. (+2/0) isn't settled, and came out 0.07 eV above the valence-band top and 1.82 eV below the conduction-band bottom. It takes more than one electron at once (negative U), and there the charge +1 lies 0.14 eV higher. No negative state was found to be stable in the gap.", "Counting from the valence-band top, the study from r²SCAN+rVV10's energies, in the same gap, has (+1/0) at 0.19 eV. That study's energy at a charge of +1 isn't plain r²SCAN's, whose self-interaction tends to spread a carrier. The trapped hole's energy is taken from its orbital, as calculated in the same structure without that carrier. Not all of that study's levels are settled.", "At a charge of 0, it has 2 Sn at 2.44 to 2.59 Å, where Se had 2 Sn at 2.56 to 2.71 Å. At a charge of +2, it has 1 Se at 2.22 Å and 1 Sn at 2.58 Å, where Se had 2 Sn at 2.56 to 2.71 Å (of which 1 Sn is now 3.27 Å away), and lies 0.6 Å off the site, and one Se atom has moved 1.8 Å towards the defect's site.", "That near the valence-band top, and at so high a charge, (+2/0) may not lie in the gap at all, given the error of the correction for the cell's size."], "on_the_method": {"known_error": "This sort of defect wasn't checked systematically, but donors' levels deeper than 0.1 eV were 0.3 eV from measured ones on average, and anion vacancies' 0.5 eV."}}, "run_times": {"this_property": ["Our DFT code, r²SCAN single point, 2 runs (10 atoms): 12 s (36 k-points) and 38 s (144 k-points) on 4 vCPUs (Intel Xeon 6975P-C).", "Our DFT code, r²SCAN single point with band energies, 4 runs (10 atoms): from 12 s (36 k-points, bands at 15 k-points) to 54 s (36 k-points, bands at 146 k-points) on 4 vCPUs (Intel Xeon), summing to 2.1 min.", "Our DFT code, HSE06 single point with band energies (10 atoms, 48 k-points, bands at 1 k-point): 1.9 min on 32 vCPUs (AMD EPYC).", "Our DFT code, r²SCAN DFPT Γ-point phonons, permittivity and Born charges with their ground state (10 atoms, 48 k-points, further k-points of its own for the field's response): 4.0 min on 4 vCPUs (AMD EPYC 9R45).", "pydefect, finite-size charge corrections, 34 runs: 2 to 7 s each on 4 vCPUs (AMD EPYC), summing to 1.9 min.", "Its runs, timed or not, include those on the perfect crystal, and the semilocal search for the defect's structures."]}}